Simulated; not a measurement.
{"formula": "Y3Ge6N11", "space_group": "P4bm", "property": "spin–orbit splittings at the band edges", "method": {"name": "r²SCAN with spin–orbit coupling", "program": "dft", "known_error": "In our tests on 11 semiconductors with no atom heavier than tellurium, r²SCAN's split-off energies were typically 5% under the measured ones (in Carrier and Wei, arXiv:cond-mat/0403409), while its gaps are usually too narrow, and its spin splittings have had only one test against measurement (Sakano et al., arXiv:1205.3005)."}, "notes": ["The bands, and so the gap, were made self-consistent with spin–orbit coupling, with no atom moved.", "The remaining notes are on the crystal's structure and ground state.", "The gap in r²SCAN is typically 20 to 30% too narrow, by our tests."], "values": {"r²SCAN_gap_without_the_coupling_eV": 3.24, "r²SCAN_gap_with_the_coupling_eV": 3.24, "valence_top_at": "Z", "conduction_bottom_at": "Γ", "valence_spin_splitting_meV": 0, "valence_spin_splitting_coefficient_α_eV_Å": "under 0.05", "conduction_spin_splitting_meV": 0, "conduction_spin_splitting_coefficient_α_eV_Å": "under 0.05"}, "structure": {"cell": {"a": 10.261, "c": 5.107}, "sites": [["Y", "2a", 0, 0, 0], ["Y", "4c", 0.1824, 0.6824, 0.0075], ["Ge", "4c", 0.379, 0.879, 0.0792], ["Ge", "8d", 0.0799, 0.2071, 0.5624], ["N", "2b", 0.5, 0, 0.1345], ["N", "4c", 0.3506, 0.8506, 0.726], ["N", "8d", 0.0795, 0.8165, 0.7082], ["N", "8d", 0.0857, 0.2123, 0.2026]], "relaxed_in": "r²SCAN", "starting_structure": "a calculated one from the Materials Project"}, "ground_state": {"method": "r²SCAN", "program": "dft", "energy_above_hull_meV_per_atom": 34, "magnetic_order": "none"}, "notes_on_the_results": {"notes": ["Without the coupling, neither edge is a threefold level that lies clear of the other bands, so no split-off energy is given.", "Spins at the valence edge: the band's two branches lie within 1 meV of each other. Near Z they have no splitting that is linear in k, or one with a coefficient under 0.05 eV Å. The fit gives about 0.005, which is too small to be resolved here.", "Spins at the conduction edge: the band's two branches lie within 1 meV of each other. Near Γ they have no splitting that is linear in k, or one with a coefficient under 0.05 eV Å. The fit gives about 0.027, which is too small to be resolved here."]}, "run_times": {"this_property": ["r²SCAN+SOC single point with band energies (40 atoms, 24 k-points, with a search for the band edges over many further k-points): 3.5 min on 16 vCPUs (AMD EPYC)."]}}